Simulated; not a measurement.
{"formula": "AcAg2Ge2", "space_group": "I4/mmm", "property": "Bader charges", "method": {"name": "r²SCAN, with Bader's analysis of the density", "program": "our DFT code", "known_error": "In our tests on over 100 crystals, our DFT code's and VASP's mean charges of an element differed by 0.01 e in the median, and by about 0.3 e at most, in perchlorates, where our DFT code's match a calculation with all the electrons."}, "notes": ["A Bader charge is not an oxidation state: in a salt it's usually smaller, and in an alloy it also counts how the atoms share the space.", "Our own script averages the atoms' charges, and gives any maximum of the density on a bond between two like atoms of a non-metal or metalloid to those atoms.", "Electrons between the atoms, as in an electride, count as an atom's unless the density has a maximum there.", "The values leave out spin–orbit coupling."], "values": {"mean_charges_e": {"Ac": 1.73, "Ag": -0.29, "Ge": -0.58}, "mean_basin_volumes_Å3": {"Ac": 25.6, "Ag": 20.6, "Ge": 21.7}}, "structure": {"cell": {"a": 4.485, "c": 10.954}, "sites": [["Ac", "2a", 0, 0, 0], ["Ag", "4d", 0, 0.5, 0.25], ["Ge", "4e", 0, 0, 0.3856]], "relaxed_in": "r²SCAN", "starting_structure": "a calculated one from the Open Quantum Materials Database"}, "ground_state": {"method": "r²SCAN", "program": "our DFT code", "energy_above_hull_meV_per_atom": 0, "magnetic_order": "none"}, "run_times": {"this_property": ["Our DFT code, r²SCAN single point with Bader charges (5 atoms, 864 k-points): 17 s on 4 vCPUs (Intel Xeon)."]}}